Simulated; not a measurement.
{"formula": "Mn15Si26", "space_group": "I-42d", "property": "relaxed structure and ground state", "method": {"name": "PBE", "program": "dft", "in_general": "The crystal is relaxed with density functional theory in a plane-wave PAW code, using PBE, a GGA functional, with spin. DFT starts from a learned potential's guess (PET-MAD or PET-OMat) where that lies near the starting structure, and from the starting structure too where the guess goes far. A few collinear magnetic orders are tried wherever a moment survives, and the relaxation keeps the starting symmetry unless such an order lowers it. All this is at 0 K, for perfectly ordered crystals, without zero-point energy, spin–orbit coupling, a Hubbard U or long-range dispersion forces."}, "structure": {"cell": {"a": 5.49, "c": 65.023}, "sites": [["Mn", "4a", 0, 0, 0], ["Mn", "8c", 0, 0, 0.0662], ["Mn", "8c", 0, 0, 0.1336], ["Mn", "8c", 0, 0, 0.1988], ["Mn", "8c", 0, 0, 0.2673], ["Mn", "8c", 0, 0, 0.3318], ["Mn", "8c", 0, 0, 0.4011], ["Mn", "8c", 0, 0, 0.4652], ["Si", "8d", 0.3467, 0.25, 0.125], ["Si", "16e", 0.1545, 0.6966, 0.2197], ["Si", "16e", 0.1533, 0.2112, 0.8956], ["Si", "16e", 0.1532, 0.7294, 0.4896], ["Si", "16e", 0.1632, 0.1683, 0.433], ["Si", "16e", 0.1566, 0.1847, 0.1647], ["Si", "16e", 0.1594, 0.6755, 0.9511]], "relaxed_in": "PBE", "starting_structure": "a measured one from the Crystallography Open Database", "before_relaxation": {"space_group": "I-42d", "cell": {"a": 5.531, "c": 65.311}, "sites": [["Mn", "4a", 0, 0, 0], ["Mn", "8c", 0, 0, 0.0653], ["Mn", "8c", 0, 0, 0.133], ["Mn", "8c", 0, 0, 0.1996], ["Mn", "8c", 0, 0, 0.2669], ["Mn", "8c", 0, 0, 0.3326], ["Mn", "8c", 0, 0, 0.4013], ["Mn", "8c", 0, 0, 0.4644], ["Si", "8d", 0.3479, 0.25, 0.125], ["Si", "16e", 0.1485, 0.6811, 0.2189], ["Si", "16e", 0.1523, 0.2256, 0.8937], ["Si", "16e", 0.1555, 0.7161, 0.4881], ["Si", "16e", 0.1566, 0.1657, 0.432], ["Si", "16e", 0.1591, 0.1878, 0.1652], ["Si", "16e", 0.1642, 0.6833, 0.952]]}}, "values": {"volume_Å3_per_atom": 11.95, "density_g_per_cm3": 5.27, "formation_energy_eV_per_atom": -0.416, "band_gap_eV": 0.0, "magnetic_order": "ferromagnetic", "net_spin_moment_μB_per_formula_unit": 0.53, "largest_atomic_spin_moment_μB": 0.11}, "measured": ["The calculation began from the structure of COD 2310427 (Knott et al., Acta Crystallographica, 1967)."], "notes_on_the_results": {"notes": ["Relaxed Mn₁₅Si₂₆: space group I-42d, 82 atoms in the primitive cell, 11.95 Å³ per atom, 5.27 g/cm³", "Neighbours: Mn1, Mn3, Mn5, Mn7 and Mn8 have 8 Si at 2.29 to 2.54 Å and 4 Mn at 2.94 to 2.97 Å. Mn2 has 10 Si (4 at 2.28 to 2.30 and 6 at 2.60 to 2.87 Å) and 4 Mn (2 at 2.91 and 2 at 2.93 Å). Mn4 has 8 Si (2 at 2.28, 2 at 2.31 and 4 at 2.59 Å) and 4 Mn (2 at 2.91 and 2 at 2.94 Å). Mn6 has 8 Si at 2.28 to 2.57 Å and 4 Mn (2 at 2.93 and 2 at 2.96 Å). Si1 and Si4 have 4 Mn at 2.33 to 2.46 Å and 6 Si at 2.61 to 2.86 Å. Si2 has 5 Mn at 2.31 to 2.71 Å and 4 Si at 2.48 to 2.75 Å. Si3 has 5 Mn (4 at 2.32 to 2.50 and 1 at 2.87 Å) and 7 Si at 2.53 to 2.88 Å. Si5 and Si7 have 5 Mn at 2.28 to 2.60 Å and 5 Si at 2.43 to 2.75 Å. Si6 has 5 Mn at 2.30 to 2.59 Å and 7 Si at 2.45 to 2.93 Å.", "Formation energy: −0.416 eV per atom, from α-Mn (space group I-43m, taken as ferrimagnetic, unlike the real metal) and Si (space group Fd-3m).", "Magnetism: undecided, since a doubled cell would be over our limit of 160 atoms, and so no order that alternates from cell to cell was tried. The results here are for the lowest order that was found without doubling the cell, which is ferromagnetic, with a net moment of 0.53 μB per formula unit (μ₀M = 0.013 T). There too, the lowest states are too close to rank with confidence. The moments within atomic spheres, whose radii are about 0.4 of each atom's shortest bond and so grow with it, are Mn2 0.11, Mn4 0.09, Mn6 0.06, Mn8 0.03 μB. DFT often gives a metal weak moments that the real one lacks, so these may not be real.", "This is the lowest state found from 20 collinear starts. With each relaxed and with the full k-points, the best other state, which has no moments, lies 0.6 meV per magnetic atom higher. The atoms that count as magnetic here are 2/5 of the Mn.", "Band gap (PBE): none, so it is a metal. Its Fermi level lies about 0.1 eV below a gap of about 0.7 eV, with 2 holes between them for every 82 atoms. The density of states at the Fermi level, averaged over about 0.1 eV, is 0.44 per eV per atom. Its spin polarisation is 38%, in favour of the minority spin. It is on the verge of being a half-metal, and isn't counted as one: the majority spin has a gap of 0.83 eV, with the Fermi level within 0.05 eV of its lower edge."]}, "run_times": {"this_calculation": ["The learned potential PET-OMat, first guess at the structure, which DFT may not use (82 atoms): 13 s on 4 vCPUs (AMD EPYC).", "PBE single point, 24 runs (82 atoms): from 26 s (49 k-points, light settings) to 10 min (49 k-points, spin-polarised, light settings) on 16 vCPUs, summing to 78 min.", "PBE relaxation, 3 runs (82 atoms, 49 k-points, 6 steps): from 78 s to 4.7 min (spin-polarised) on 16 vCPUs, summing to 8.7 min.", "PBE single point with band energies, 2 runs (82 atoms, 121 k-points, spin-polarised): 4.0 min (bands at 23 k-points) and 5.9 min (bands at 55 k-points) on 16 vCPUs (AMD EPYC).", "Together these used 26 vCPU-hours."]}}